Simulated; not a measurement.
{"formula": "Rb2K4Zn2O5", "space_group": "C2/m", "property": "spin–orbit splittings at the band edges", "method": {"name": "r²SCAN with spin–orbit coupling", "program": "dft", "known_error": "In our tests on 11 semiconductors with no atom heavier than tellurium, r²SCAN's split-off energies were typically 5% under the measured ones (in Carrier and Wei, arXiv:cond-mat/0403409), while its gaps are usually too narrow, and its spin splittings have had only one test against measurement (Sakano et al., arXiv:1205.3005)."}, "notes": ["The bands, and so the gap, were made self-consistent with spin–orbit coupling, with no atom moved.", "The crystal has an inversion, which with time reversal keeps every level twofold, so no band's spins are split.", "Coordinates of k are in the reciprocal axes of the conventional cell.", "The remaining notes are on the crystal's structure and ground state.", "The gap of an oxide of Zn, Cd, In or tetravalent Sn in r²SCAN is often half the real one."], "structure": {"cell": {"a": 6.776, "b": 11.671, "c": 6.676, "beta": 91.67}, "sites": [["Rb", "4i", 0.3352, 0, 0.3071], ["K", "4g", 0, 0.2301, 0], ["K", "4h", 0, 0.2234, 0.5], ["Zn", "4i", 0.2061, 0, 0.8085], ["O", "2a", 0, 0, 0], ["O", "8j", 0.1978, 0.3587, 0.2747]], "relaxed_in": "r²SCAN", "starting_structure": "a guess, made by putting other elements into another crystal's structure, and relaxing or resizing it with learned potentials"}, "values": {"r²SCAN_gap_without_the_coupling_eV": 1.98, "r²SCAN_gap_with_the_coupling_eV": 1.98, "valence_top_at": "zone-boundary point k = (0, 1, 0)", "conduction_bottom_at": "Γ", "valence_spin_splitting_meV": 0, "valence_spin_splitting_coefficient_α_eV_Å": 0, "conduction_spin_splitting_meV": 0, "conduction_spin_splitting_coefficient_α_eV_Å": 0}, "ground_state": {"method": "r²SCAN", "program": "dft", "energy_above_hull_meV_per_atom": 0, "magnetic_order": "none"}, "notes_on_the_results": {"notes": ["Without the coupling, neither edge is a threefold level that lies clear of the other bands, so no split-off energy is given."]}, "run_times": {"this_property": ["r²SCAN+SOC single point with band energies (13 atoms, 32 k-points, with a search for the band edges over many further k-points): 12 s on 16 vCPUs (AMD EPYC)."]}}